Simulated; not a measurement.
{"formula": "CsTi3Si2O(PO4)6", "space_group": "C2/c", "property": "band gap", "method": {"name": "HSE06, without phonons or spin–orbit coupling", "program": "dft", "known_error": "In our tests on seven magnetic oxides of Ti or V, HSE06's gap was 0.9 to 2.2 eV wider than the measured one."}, "notes": ["HSE06's band edges were sought on its k-mesh, at points where the ground state's bands lie at or near their edges, and where its own levels pointed to a narrower gap. So a place that symmetry doesn't fix is usually taken from those bands, and is only rough.", "HSE06 can hold up moments and open a false gap in a compound that is really a metal, as many with one d electron or a mixed valence are.", "Coordinates of k are in the reciprocal axes of the conventional cell.", "The remaining notes are on the crystal's structure and ground state.", "r²SCAN+U can choose the wrong magnetic order, or give one to a crystal that really has none.", "A U can give moments to a compound with one d electron that really has none, as it does the metal SrVO₃, and VO₂, whose ions really pair.", "With a U, an order of the d orbitals can distort a crystal far more than it really does."], "caution": "The crystal's structure or ground state is in some doubt; see the notes after the results.", "values": {"band_gap_eV": 1.49, "gap_type": "direct", "valence_top_at": "near k = (0.33, 0.97, 0.19)", "conduction_bottom_at": "near k = (0.33, 0.97, 0.19)", "least_direct_gap_eV": 1.49, "sizes_of_the_largest_moments_within_atomic_spheres_μB": {"Ti": 0.72}}, "structure": {"cell": {"a": 8.218, "b": 14.246, "c": 17.65, "beta": 90.5}, "sites": [["Cs", "4e", 0, 0.3358, 0.25], ["Ti", "4e", 0, 0.6657, 0.25], ["Ti", "8f", 0.0004, 0.3332, 0.4808], ["Si", "8f", 0.0014, 0.0002, 0.5898], ["P", "8f", 0.1424, 0.4757, 0.6086], ["P", "8f", 0.1447, 0.1919, 0.6088], ["P", "8f", 0.2173, 0.1673, 0.1083], ["O", "4a", 0, 0, 0], ["O", "8f", 0.026, 0.2224, 0.5463], ["O", "8f", 0.0384, 0.4411, 0.0826], ["O", "8f", 0.0683, 0.0991, 0.122], ["O", "8f", 0.0861, 0.4412, 0.6841], ["O", "8f", 0.1177, 0.0829, 0.6218], ["O", "8f", 0.1213, 0.2377, 0.6841], ["O", "8f", 0.1445, 0.2612, 0.0839], ["O", "8f", 0.1542, 0.4014, 0.5464], ["O", "8f", 0.1789, 0.298, 0.417], ["O", "8f", 0.1791, 0.3758, 0.9539], ["O", "8f", 0.1801, 0.0163, 0.878], ["O", "8f", 0.1988, 0.3229, 0.8161]], "relaxed_in": "r²SCAN+U (U = 1.4 eV on Ti)", "starting_structure": "a measured one from the Crystallography Open Database"}, "ground_state": {"method": "r²SCAN+U", "program": "dft", "energy_above_hull_meV_per_atom": 0, "band_gap_eV": 0.61, "magnetic_order": "ferromagnetic", "kind_of_order_is_decided_in_this_method": false}, "notes_on_the_results": {"notes": ["Both edges belong to the majority spin.", "The valence bands are as high at the zone-boundary point k = (0, 1, 0), to within 0.01 eV.", "The conduction bands are as low at a point near k = (0.67, 0, −0.5), to within 0.01 eV.", "The remaining notes are on the crystal's structure and ground state.", "The crystal's relaxation began in space group P-31c with 74 atoms in the primitive cell, and didn't keep that symmetry.", "The magnetic order is undecided, since the lowest states are too close to rank with confidence."]}, "run_times": {"this_property": ["HSE06 single point with band energies (74 atoms, 4 k-points, bands at 7 k-points, spin-polarised): 2.8 min on 32 vCPUs (AMD EPYC)."]}}